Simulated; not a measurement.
{"formula": "MnF2", "space_group": "Pbcn", "property": "phonon spectrum", "method": {"name": "harmonic phonons by finite displacements in r²SCAN+U", "program": "The DFT code for the forces and phonopy 4.13 for the interpolation, with our own scripts for the force constants and sums", "known_error": "In our tests of r²SCAN on magnetic insulators, mostly with a U, the highest optical frequency at Γ, without any longitudinal shift, was typically 1% from the measured one and at worst 35% (17 crystals), and the entropy, which lacks the spins' part, up to 22% too low (4)."}, "notes": ["The force constants are from frozen waves at 10 distinct wavevectors, on a superlattice that is at least 11 Å across.", "The LO–TO splitting is from Born charges and ε∞ found by perturbation theory with PBEsol+U, on the crystal as relaxed in PBEsol+U, with a U of 3.9 eV on Mn, so the longitudinal modes and the highest frequency are less sure than the rest.", "The optical frequencies at Γ are without the shift of the longitudinal modes.", "The sums over the modes are given whether or not the crystal survives to each temperature, and leave out anharmonicity, thermal expansion and the spins' part.", "An instability between the calculated wavevectors could be missed, as could a weak one to a uniform strain.", "The Debye temperature is that of a Debye spectrum with the same mean frequency, and can lie far from the usual one, which rests on the sound waves.", "The dispersion's lines are in the reciprocal axes of the conventional cell, and run from Γ up to the wave that doubles the primitive cell. A point with * is interpolated, which is least sure for the lowest branches, and can make a real mode imaginary. At ζ = 0 the longitudinal modes have their shift for that direction.", "Wavevectors q are in the reciprocal axes of the conventional cell.", "The remaining notes are on the crystal's structure and ground state.", "In our tests on five chlorides and bromides, the gap in r²SCAN with a U was up to 1.5 eV too narrow. We have tested no fluoride, whose gap may be several eV too narrow.", "r²SCAN+U can choose the wrong magnetic order, or give one to a crystal that really has none."], "caution": "The crystal's structure or ground state is in some doubt; see the notes after the results.", "values": {"has_imaginary_modes": false, "highest_frequency_cm-1": 499, "optical_frequencies_at_gamma_cm-1": [88, 97, 107, 129, 139, 148, 167, 167, 168, 168, 172, 178, 194, 197, 230, 234, 256, 266, 281, 289, 296, 299, 302, 316, 323, 331, 367, 385, 391, 397, 406, 417, 472], "highest_longitudinal_frequency_at_gamma_cm-1": 499, "frequencies_at_zone_boundary_cm-1": {"q = (1/2, 1/2, 0)": [61, 61, 97, 97, 115, 115, 130, 130, 141, 141, 156, 156, 188, 188, 198, 198, 230, 230, 259, 259, 265, 265, 287, 287, 297, 297, 324, 324, 344, 344, 406, 406, 416, 416, 461, 461], "q = (0, 0, 1/2)": [67, 67, 80, 80, 103, 103, 114, 114, 154, 154, 154, 154, 189, 189, 212, 212, 227, 227, 246, 246, 254, 254, 278, 278, 296, 296, 324, 324, 373, 373, 385, 385, 453, 453, 454, 454], "q = (0, 1/2, 0)": [68, 68, 84, 84, 122, 122, 126, 126, 149, 149, 168, 168, 184, 184, 217, 217, 224, 224, 248, 248, 248, 248, 280, 280, 294, 294, 349, 349, 349, 349, 396, 396, 419, 419, 471, 471], "q = (1/2, 0, 1/2)": [73, 73, 73, 73, 108, 108, 108, 108, 154, 154, 154, 154, 196, 196, 196, 196, 247, 247, 247, 247, 280, 280, 280, 280, 313, 313, 313, 313, 353, 353, 353, 353, 454, 454, 454, 454], "q = (1/2, 0, 0)": [83, 83, 89, 89, 116, 116, 120, 120, 158, 158, 169, 169, 181, 181, 201, 201, 234, 234, 234, 234, 243, 243, 287, 287, 295, 295, 332, 332, 349, 349, 366, 366, 434, 434, 488, 488], "q = (0, 1/2, 1/2)": [94, 94, 94, 94, 118, 118, 118, 118, 165, 165, 165, 165, 191, 191, 191, 191, 237, 237, 237, 237, 262, 262, 262, 262, 325, 325, 325, 325, 360, 360, 360, 360, 456, 456, 456, 456], "q = (1/2, 1/2, 1/2)": [95, 95, 95, 95, 112, 112, 112, 112, 134, 134, 134, 134, 178, 178, 178, 178, 257, 257, 257, 257, 291, 291, 291, 291, 316, 316, 316, 316, 366, 366, 366, 366, 437, 437, 437, 437]}, "dispersion_cm-1": {"(ζ, 0, 0)": {"ζ = 0": [0, 0, 0, 88, 97, 107, 139, 148, 152, 167, 167, 168, 172, 178, 185, 194, 197, 230, 234, 256, 266, 281, 289, 296, 299, 310, 316, 323, 331, 385, 391, 397, 406, 417, 472, 499], "ζ = 1/4*": [48, 53, 80, 94, 97, 107, 132, 133, 153, 160, 163, 166, 179, 186, 202, 202, 203, 233, 235, 245, 252, 265, 282, 294, 298, 304, 320, 330, 344, 363, 376, 384, 417, 434, 477, 496], "ζ = 1/2": [83, 83, 89, 89, 116, 116, 120, 120, 158, 158, 169, 169, 181, 181, 201, 201, 234, 234, 234, 234, 243, 243, 287, 287, 295, 295, 332, 332, 349, 349, 366, 366, 434, 434, 488, 488]}, "(0, ζ, 0)": {"ζ = 0": [0, 0, 0, 88, 97, 107, 129, 139, 148, 167, 167, 168, 172, 178, 194, 197, 199, 230, 234, 256, 266, 281, 289, 296, 299, 302, 323, 331, 367, 385, 391, 397, 397, 417, 472, 474], "ζ = 1/4*": [33, 45, 69, 92, 105, 116, 131, 135, 138, 165, 166, 168, 175, 178, 205, 208, 210, 235, 240, 246, 263, 271, 279, 289, 290, 303, 331, 338, 361, 372, 387, 408, 411, 412, 471, 473], "ζ = 1/2": [68, 68, 84, 84, 122, 122, 126, 126, 149, 149, 168, 168, 184, 184, 217, 217, 224, 224, 248, 248, 248, 248, 280, 280, 294, 294, 349, 349, 349, 349, 396, 396, 419, 419, 471, 471]}, "(0, 0, ζ)": {"ζ = 0": [0, 0, 0, 97, 103, 107, 129, 139, 148, 167, 167, 168, 168, 172, 178, 194, 197, 230, 256, 259, 266, 282, 289, 296, 299, 302, 316, 323, 367, 385, 391, 397, 406, 417, 472, 478], "ζ = 1/4*": [36, 45, 72, 99, 104, 120, 121, 126, 135, 142, 146, 166, 167, 181, 198, 213, 228, 238, 250, 258, 260, 267, 278, 280, 282, 313, 314, 329, 370, 381, 383, 389, 426, 435, 467, 472], "ζ = 1/2": [67, 67, 80, 80, 103, 103, 114, 114, 154, 154, 154, 154, 189, 189, 212, 212, 227, 227, 246, 246, 254, 254, 278, 278, 296, 296, 324, 324, 373, 373, 385, 385, 453, 453, 454, 454]}}, "density_of_states": {"bin_width_cm-1": 25, "percent_of_modes": [0, 1, 3, 7, 8, 7, 9, 6, 4, 7, 8, 9, 4, 6, 5, 4, 2, 4, 5, 1]}, "mean_frequency_cm-1": 243, "mean_frequency_by_element_cm-1": {"Mn": 201, "F": 264}, "debye_temperature_of_the_mean_frequency_K": 466, "widest_gap_cm-1": 0, "zero_point_energy_meV_per_atom": 45.2, "vibrational_free_energy_meV_per_atom": {"50 K": 45, "100 K": 43, "200 K": 30, "298 K": 7, "600 K": -102, "1000 K": -305}, "vibrational_entropy_J_per_K_mol_atoms": {"50 K": 1.9, "100 K": 7.1, "200 K": 17.7, "298 K": 26.0, "600 K": 42.2, "1000 K": 54.7}, "isochoric_heat_capacity_J_per_K_mol_atoms": {"50 K": 4.3, "100 K": 11.3, "200 K": 19.1, "298 K": 21.9, "600 K": 24.1, "1000 K": 24.6}, "isochoric_specific_heat_at_298_K_J_per_g_K": 0.706, "mean_on_site_force_constant_N_per_m": {"Mn": 164, "F": 93}, "rms_displacement_along_one_axis_at_298_K_Å": {"Mn": 0.095, "F": 0.12}, "rms_displacement_along_one_axis_at_0_K_Å": {"Mn": 0.046, "F": 0.067}, "rms_displacement_by_axis_at_298_K_Å": {"Mn": {"a": 0.095, "b": 0.097, "c": 0.093}, "F": {"a": 0.123, "b": 0.122, "c": 0.116}}}, "measured": ["Measured on MnF2 (rutile, P42/mnm): Debye temperature 397.6 K (298 K, from elastic constants, from Hill average sound velocities at room temperature, resonance).", "Measured on MnF2 (rutile, P42/mnm): Debye temperature 402.7 K (300 K, from elastic constants, Hill average of single-crystal constants, pulse ultrasonic).", "Measured on MnF2 (rutile, P42/mnm): heat capacity 67.8 J/(mol K) (298 K).", "Measured on MnF2 (P42/mnm): heat capacity 15.96 cal/(mol K) (298.15 K, calorimetry).", "Measured on MnF2 (P42/mnm): highest zone-centre phonon 476 cm⁻¹ (polarized Raman scattering at room temperature).", "Measured on MnF2 (rutile, P42/mnm): highest zone-centre phonon 476 cm⁻¹ (single crystal, 298 K, B2g, highest Raman-active mode; infrared modes not listed, Raman scattering).", "Measured on MnF2 (rutile, P42/mnm): standard entropy 22.05 cal/(mol K) (298 K).", "Measured on MnF2 (P42/mnm): standard entropy 22.05 cal/(mol K) (298.15 K, calorimetry)."], "structure": {"cell": {"a": 4.956, "b": 5.817, "c": 5.365}, "sites": [["Mn", "4c", 0, 0.1708, 0.25], ["F", "8d", 0.2285, 0.1059, 0.5789]], "relaxed_in": "r²SCAN+U (U = 1.7 eV on Mn)", "starting_structure": "a calculated one from the Materials Project"}, "ground_state": {"method": "r²SCAN+U", "program": "dft", "energy_above_hull_meV_per_atom": 0, "magnetic_order": "antiferromagnetic"}, "notes_on_the_results": {"notes": ["The zone's boundary is listed only where a wave doubles the cell. The softest mode there has 76% of its kinetic energy on Mn and 24% on F. Mn moves furthest.", "The spectrum has no gap wider than 6 cm⁻¹.", "The forces are those of its calculated antiferromagnetic order at 0 K.", "The remaining notes are on the crystal's structure and ground state.", "The crystal's relaxation began in space group P-42m with 12 atoms in the primitive cell, and didn't keep that symmetry.", "The pattern of the opposed spins is in doubt, since the order that was lowest in rougher runs seems to lack a change of structure by which the ground state gained. In rougher runs, whose k-points may differ, another magnetic order lies only 2.5 meV per Mn below the one that is given, and has a gap in r²SCAN+U that is about 0.4 eV wider.", "Against the structure on which the magnetic orders were first compared, the lowest one's relaxation strains the crystal by up to 4.2% and shifts atoms by up to 0.80 Å."]}, "run_times": {"this_property": ["r²SCAN+U single point, 11 runs (12 atoms, 64 k-points, spin-polarised): 23 to 36 s each on 4 vCPUs (AMD EPYC), summing to 5.2 min.", "r²SCAN+U single point, 53 runs (spin-polarised): from 12 s (24 atoms, 32 k-points) to 58 s (48 atoms, 16 k-points) on 16 vCPUs (AMD EPYC), summing to 24 min.", "PBEsol+U single point, 2 runs (spin-polarised): 21 s (24 atoms, 30 k-points) and 27 s (12 atoms, 240 k-points) on 4 vCPUs (AMD EPYC).", "PBEsol+U single point (24 atoms, 120 k-points, spin-polarised): 16 s on 16 vCPUs (AMD EPYC).", "PBEsol+U relaxation (24 atoms, 30 k-points, spin-polarised, 6 steps): 19 s on 16 vCPUs (AMD EPYC).", "PBEsol+U single point with band energies, 3 runs (12 atoms, 240 k-points, spin-polarised): from 11 s (bands at 27 k-points) to 20 s (bands at 128 k-points) on 16 vCPUs (AMD EPYC), summing to 43 s.", "PBEsol+U DFPT permittivity and Born charges with their ground state (12 atoms, 60 k-points, spin-polarised): 1.9 min on 16 vCPUs (AMD EPYC).", "phonopy, phonon spectrum and thermal properties from given force constants (12 atoms): 5 s on 4 vCPUs (Intel Xeon).", "phonopy, phonon density of states from given force constants (12 atoms): 2 s on 4 vCPUs (Intel Xeon).", "phonopy, phonon dispersion from given force constants (12 atoms): 2 s on 4 vCPUs (Intel Xeon).", "Together these used 7.6 vCPU-hours."]}}